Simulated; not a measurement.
{"formula": "YS", "space_group": "Fm-3m", "property": "relaxed structure and ground state", "method": {"name": "PBE0", "program": "dft", "in_general": "The crystal is relaxed with density functional theory in a plane-wave PAW code, using PBE0, a hybrid functional with a quarter of exact exchange, with spin. DFT starts from a learned potential's guess (PET-MAD or PET-OMat) where that lies near the starting structure, and from the starting structure too where the guess goes far. A few collinear magnetic orders are tried wherever a moment survives, and the relaxation keeps the starting symmetry unless such an order lowers it. All this is at 0 K, for perfectly ordered crystals, without zero-point energy, spin–orbit coupling, a Hubbard U or long-range dispersion forces. Here r²SCAN relaxes each crystal first and searches its magnetic orders. PBE0 then relaxes it again on a coarser k-mesh, and its energy is corrected to the usual mesh by the change that r²SCAN shows between the two. In HSE06, where we tested it, that leaves an error of about 2 meV per atom in an insulator, and up to 20 in a metal. Where both functionals give a crystal no moments and a gap of over 0.15 eV, and r²SCAN shows that the coarser mesh displaces its structure, that is corrected in the same way."}, "notes": ["PBE0 began from r²SCAN's result, and ran on a coarser k-mesh. Its energy is corrected to the usual mesh by the change that r²SCAN shows between the two, which in a metal leaves it uncertain by 5 to 20 meV per atom."], "values": {"volume_Å3_per_atom": 20.82, "density_g_per_cm3": 4.82, "formation_energy_eV_per_atom": -2.156, "band_gap_eV": 0.0, "magnetic_order": "none"}, "structure": {"cell": {"a": 5.502}, "sites": [["Y", "4a", 0, 0, 0], ["S", "4b", 0.5, 0.5, 0.5]], "relaxed_in": "PBE0", "starting_structure": "a measured one from the Crystallography Open Database", "before_relaxation": {"space_group": "Fm-3m", "cell": {"a": 5.487}, "sites": [["Y", "4a", 0, 0, 0], ["S", "4b", 0.5, 0.5, 0.5]]}}, "measured": ["Measured at an unlisted temperature: a = 5.487 Å (High Temperature Science 2, 398, 1970; COD 1539528). The relaxed volume is 0.8% larger."], "notes_on_the_results": {"notes": ["Relaxed YS: space group Fm-3m, 2 atoms in the primitive cell, 20.82 Å³ per atom, 4.82 g/cm³", "Neighbours: Y has 6 S at 2.75 Å [YS₆ octahedron]. S has 6 Y at 2.75 Å. The shortest Y–Y distance is 3.89 Å.", "Formation energy: −2.156 eV per atom, from hcp Y (space group P6_3/mmc, ferromagnetic in the lowest state that our search found in PBE0, unlike the real metal) and orthorhombic S₈ (space group Fddd).", "Magnetism: no moments. No lower state with moments came from a search in r²SCAN. PBE0 wasn't started with opposed spins, with which it often opens a gap in a salt whose d levels are partly filled. So such a state may lie lower.", "r²SCAN had relaxed the crystal to 21.09 Å³ per atom.", "Band gap (PBE0): none, so it is a metal."]}, "run_times": {"this_calculation": ["r²SCAN single point, 6 runs (2 atoms): from 1 s (1,024 k-points) to 6 s (11×11×11 k-mesh, spin-polarised, light settings) on 4 vCPUs, summing to 18 s.", "r²SCAN relaxation, 2 runs (2 atoms, 4 steps): 6 s (13×13×13 k-mesh) and 10 s (17×17×17 k-mesh) on 4 vCPUs (Intel Xeon).", "r²SCAN+U single point, 9 runs: from 1 s (2 atoms, 11×11×11 k-mesh, light settings) to 13 s (4 atoms, 864 k-points, spin-polarised, light settings) on 4 vCPUs (AMD EPYC), summing to 39 s.", "PBE0 relaxation (2 atoms, 1,024 k-points, 4 steps): 40 s on 16 vCPUs (AMD EPYC).", "Together these used 16 vCPU-minutes."]}}